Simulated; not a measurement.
{"formula": "Pd2TeO6", "space_group": "P4_2/mnm", "property": "electric field gradients and quadrupole couplings", "method": {"name": "r²SCAN", "program": "dft", "known_error": "In our tests on 74 crystals, 83 quadrupole couplings of various elements lay typically 10% from the measured ones, and within 25% four times in five, though small ones can be far off."}, "notes": ["The gradients are for atoms at rest. Vzz is the tensor's principal value of largest size. A coupling is the size of eQVzz/h, for the isotope's tabulated quadrupole moment Q (Stone, IAEA, INDC(NDS)-0833, 2021). A site's number counts its element's sites in the structure's order.", "Spin–orbit coupling is left out, which can move the gradients at and beside Te. In our tests it moved some heavy elements' by next to nothing, and Bi's in Bi₂Se₃ by over half."], "caution": "Some of these results are doubtful; see the notes after them.", "values": {"sites": {"Pd": {"Vzz_1e21_V_per_m2": null}, "Te": {"Vzz_1e21_V_per_m2": -1.22, "asymmetry": 0.72}, "O1": {"Vzz_1e21_V_per_m2": -16.7, "asymmetry": 0.4, "Vzz_axis": "at right angles to c", "isotope": "17O", "quadrupole_coupling_size_MHz": 10.3, "highest_NQR_line_MHz": 3.0}, "O2": {"Vzz_1e21_V_per_m2": -17.4, "asymmetry": 0.22, "Vzz_axis": "at right angles to c", "isotope": "17O", "quadrupole_coupling_size_MHz": 10.8, "highest_NQR_line_MHz": 3.2}}}, "structure": {"cell": {"a": 4.662, "c": 9.498}, "sites": [["Pd", "4e", 0, 0, 0.332], ["Te", "2a", 0, 0, 0], ["O", "4f", 0.3022, 0.3022, 0], ["O", "8j", 0.3085, 0.3085, 0.3375]], "relaxed_in": "r²SCAN", "starting_structure": "a calculated one from the Alexandria database"}, "ground_state": {"method": "r²SCAN", "program": "dft", "energy_above_hull_meV_per_atom": 8, "magnetic_order": "none"}, "notes_on_the_results": {"notes": ["In 10²¹ V/m², Vzz comes out as −4.72 (asymmetry 0.09) at Pd. That isn't given as a value, since it's what is left of large parts that cancel, on which our codes have disagreed.", "By Löwdin's projections, O1's p orbital along the axis of Vzz holds 1.91 electrons, and the two across it 1.52 each on average; O2's p orbital along the axis of Vzz holds 1.92 electrons, and the two across it 1.51 each on average. These counts move charge from anions to cations, so they compare only between sites with like neighbours, and to about 0.03 electron. In our tests such counts followed large changes of a gradient, but not always those of about 10%.", "At Te, a coarser mesh of k-points may change the gradient by up to a quarter, or by 0.04 × 10²¹ V/m² where it is small.", "The remaining notes are on the crystal's structure and ground state.", "The ground state's bands, in r²SCAN, touch or overlap only slightly, and that functional can close a real gap."]}, "run_times": {"this_property": ["r²SCAN single point with electric field gradients (18 atoms, 968 k-points): 10 s on 16 vCPUs (AMD EPYC).", "r²SCAN single point with electric field gradients (18 atoms, 432 k-points): 19 s on 4 vCPUs (AMD EPYC).", "r²SCAN single point (18 atoms, 432 k-points): 27 s on 4 vCPUs (AMD EPYC).", "Together these used 5.7 vCPU-minutes."]}}